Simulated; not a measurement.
{"formula": "NaLiCd2Cl6", "space_group": "R3", "property": "spin–orbit splittings at the band edges", "method": {"name": "r²SCAN with spin–orbit coupling", "program": "dft", "known_error": "In our tests on 11 semiconductors with no atom heavier than tellurium, r²SCAN's split-off energies were typically 5% under the measured ones (in Carrier and Wei, arXiv:cond-mat/0403409), while its gaps are usually too narrow, and its spin splittings have had only one test against measurement (Sakano et al., arXiv:1205.3005)."}, "notes": ["The bands, and so the gap, were made self-consistent with spin–orbit coupling, with no atom moved.", "Coordinates of k are in the reciprocal axes of the conventional cell.", "The remaining notes are on the crystal's structure and ground state.", "The gap of a halide in r²SCAN is typically 25 to 35% too narrow, by our tests."], "structure": {"cell": {"a": 6.655, "c": 18.063}, "sites": [["Na", "3a", 0, 0, 0], ["Li", "3a", 0, 0, 0.494], ["Cd", "3a", 0, 0, 0.2983], ["Cd", "3a", 0, 0, 0.8027], ["Cl", "9b", 0.016, 0.3474, 0.5626], ["Cl", "9b", 0.0162, 0.7078, 0.3997]], "relaxed_in": "r²SCAN", "starting_structure": "a calculated one from the Alexandria database"}, "values": {"r²SCAN_gap_without_the_coupling_eV": 3.77, "r²SCAN_gap_with_the_coupling_eV": 3.76, "valence_top_at": "near k = (0.14, 0.14, 0.13)", "conduction_bottom_at": "Γ", "valence_spin_splitting_meV": 11, "conduction_spin_splitting_meV": 0, "conduction_spin_splitting_coefficient_α_eV_Å": "under 0.05"}, "ground_state": {"method": "r²SCAN", "program": "dft", "energy_above_hull_meV_per_atom": 22, "magnetic_order": "none"}, "notes_on_the_results": {"notes": ["Without the coupling, neither edge is a threefold level that lies clear of the other bands, so no split-off energy is given.", "Spins at the valence edge: the band's two branches lie 11 meV apart. The edge is a valley away from the k-points at which time reversal makes them meet, so it has no linear coefficient.", "Spins at the conduction edge: the band's two branches lie within 1 meV of each other. Near Γ they have no splitting that is linear in k, or one with a coefficient under 0.05 eV Å."]}, "run_times": {"this_property": ["r²SCAN+SOC single point with band energies (10 atoms, 50 k-points, with a search for the band edges over many further k-points): 31 s on 16 vCPUs (Intel Xeon)."]}}